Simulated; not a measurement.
{"film": "amorphous InGaZnO₄ of low density (5.24 g/cm³)", "defect": "one added H", "method": "Plane-wave PAW DFT in VASP 6.6.1, with the potentials In_d, Ga_d_GW, Zn, O and H, at 450 eV, in a periodic amorphous cell of about 72 metal atoms, made self-consistent at the one k-point (¼, ¼, ¼). Each run begins with a rough one in PBEsol, which in a charged cell gives a BRMIX warning, as it starts from neutral atoms. Every run is a single point at a structure that r²SCAN relaxed in our DFT code, in a cell that a learned potential had quenched. A defect's structure is a minimum from a search about one site. It needn't be the lowest there, nor its charge the stable one. The cell has one defect for about 100 O, and a uniform background cancels any charge. Its O are matched to the perfect film's by the least movement, which also names any vacant site, and a distance from the defect is from the nearest of that site and its H. r²SCAN and LAK are meta-GGAs, and HSE06 is a screened hybrid. A quadrupole coupling, as NMR sees it, is C_Q = eQV_zz/h, where V_zz is the largest principal value in size of the electric field gradient at the nucleus, with the atoms at rest and no spin. η is that tensor's asymmetry, from 0 to 1, and near 1 the sign of C_Q means little. Q is 2.85783 for ²H, −25.58 for ¹⁷O, 772 for ¹¹⁵In, 107 for ⁷¹Ga and 122 for ⁶⁷Zn, in mb (Pyykkö, Mol. Phys. 116, 1328, 2018), the last good to 8%. The cores are frozen, so their polarisation is left out. The atoms described are any H, any hydroxyl's O, the nearest metal to any H on metal and, where electrons are trapped, the nearby metal or pair of metals whose spheres gain most s electrons in r²SCAN. Beside an H, those must also match the metals that hold the electrons in our DFT code. If that leaves no O or no metal, the most changed one is added, which is that within 4 Å whose 1s level the defect moves most, up or down. In, Ga and Zn count as bonded to O within 2.65, 2.35 and 2.5 Å, and to H within 2.45, 2.2 and 2.25, and H to O within 1.3.", "film's_making": "The film is modelled by 8 cubic, periodic and stoichiometric cells of 168 atoms, with no surface and no hydrogen of their own. A learned potential cooled each from a melt, at 10 K/ps from 1,900 to 700 K, in a swollen box that it then released, which left it less dense, with wider voids. r²SCAN relaxed the cells to zero pressure, though a cube keeps a shear stress of about 1 GPa, and aged them: it put a vacancy (neutral, and +2) or a proton at each O, or a hydride beside each metal atom, relaxed, undid that and relaxed again, and kept any form that was over 0.04 eV lower with no O–O or metal–metal bond. A wider search can still find lower ones. A sputtered or ALD film isn't made so, and its structure may differ.", "known_errors": "Against PySCF's r²SCAN with all electrons in 11 small molecules, the gradients at In, Ga and Zn were on average 10 to 12% too small with the usual potentials, and 2 to 4% with semicore ones, which free the next s and p shells. With either they were about 4% too small at O, and 3% too large at H. In four cells of amorphous InGaZnO₄, semicore potentials raised In's by 10%, Ga's by 9% and Zn's by 4%. No value here is corrected for that. In five defects' cells with the usual potentials, a cutoff of 600 eV or four k-points moved an element's in r²SCAN by under 1% on average. No larger cell was tried, and no second code has repeated a film.", "lab_check": "Against seven measured couplings of Zn, Ga and O in crystalline oxides and hydroxides, r²SCAN's median miss was 20%, which misses our bar of 15%, LAK's 20% and HSE06's 18%. r²SCAN's were 20 to 26% too small at three Ga, 43% at the one Zn, and up to 17% too large at three O. With semicore potentials, which we tried afterwards, its median miss was 18%. We found none at In or H, or in a film.", "series": "Quadrupole couplings: added H atoms in amorphous InGaZnO₄ of low density (5.24 g/cm³)", "cell": {"name": "cell 8, site 75", "atoms_with_no_defect": "In24 Ga24 Zn24 O96", "side_Å": 13.34, "film's_density_g/cm³": 5.24}, "charge": "+1", "hydrogen_is": "a hydroxyl", "atoms_within_4_Å_of_the_defect_or_described_below,_by_their_numbers_in_this_cell,_xyz_in_Å": "H 168: 0.00 0.00 0.00; O 75: 0.53 -0.83 -0.17; O 138: -1.24 1.24 0.06; Ga 28: -0.32 -1.76 -1.63; Ga 25: 1.94 -1.24 0.98; O 163: -2.06 -1.57 -1.12; Zn 71: -2.62 0.11 1.12; Zn 51: -1.74 1.87 -1.71; Ga 42: -1.29 2.48 1.46; O 139: 0.33 -0.91 -3.09; O 158: 3.18 0.12 1.17; O 109: 1.56 -1.73 2.67; O 146: -2.57 -1.21 2.53; O 76: 2.85 -2.57 0.02; O 143: 0.10 2.80 2.63; O 160: -2.55 1.58 2.46; O 151: 0.16 -3.53 -1.71; Ga 31: -3.59 -0.57 -1.63", "nuclei": [{"nucleus": "²H of atom 168", "is": "a hydroxyl's H", "neighbours_(and_how_many_O_each_metal_has)": "nearest O at 0.997 and 1.76 Å; its O has Ga at 1.86 Å (4 O), Ga at 1.93 Å (4 O)", "C_Q_MHz": {"r²SCAN": 0.202, "LAK": 0.201, "HSE06": 0.202}, "η": {"r²SCAN": 0.13, "LAK": 0.14, "HSE06": 0.14}}, {"nucleus": "¹⁷O of atom 75", "is": "a hydroxyl's O", "neighbours_(and_how_many_O_each_metal_has)": "Ga at 1.86 Å (4 O), Ga at 1.93 Å (4 O); H at 0.997 Å", "from_the_defect_Å": 1.0, "in_the_perfect_film": "Ga at 1.81 Å (4 O), Ga at 1.86 Å (4 O), Zn at 2.00 Å (4 O)", "moved_from_there_Å": 0.37, "in_the_perfect_film_in_r²SCAN": {"C_Q_MHz": 5.33, "η": 0.64}, "C_Q_MHz": {"r²SCAN": 7.56, "LAK": 7.2, "HSE06": 7.75}, "η": {"r²SCAN": 0.42, "LAK": 0.51, "HSE06": 0.41}}, {"nucleus": "⁷¹Ga of atom 25", "is": "the most changed metal within 4 Å", "neighbours": "O at 1.80, 1.85, 1.86 and 1.87 Å; nearest metal Zn at 2.98 Å", "from_the_defect_Å": 2.5, "in_the_perfect_film": "O at 1.80, 1.81, 1.88 and 1.88 Å; nearest metal Zn at 3.06 Å", "moved_from_there_Å": 0.04, "in_the_perfect_film_in_r²SCAN": {"C_Q_MHz": 16.7, "η": 0.95}, "C_Q_MHz": {"r²SCAN": -11.6, "LAK": -11.7, "HSE06": -12.4}, "η": {"r²SCAN": 0.99, "LAK": 0.96, "HSE06": 0.96}}], "other_atoms_within_4_Å": {"columns": "the atom (and its neighbours), its distance from the defect in Å, C_Q in MHz in the perfect film in r²SCAN, the same here in r²SCAN, LAK and HSE06, and η here in r²SCAN", "rows": ["O 138 (GaZn2) 1.76 5.72 3.29 3.09 3.35 0.61", "Ga 28 (4 O) 2.42 16.1 19.9 20.1 20.9 0.60", "O 163 (Ga2Zn, was Ga2Zn2) 2.82 -2.88 3.94 3.60 4.10 0.93", "Zn 71 (4 O) 2.85 20.9 21.2 21.6 21.5 0.14", "Zn 51 (4 O) 3.08 -16.8 17.4 17.6 17.9 0.80", "Ga 42 (4 O) 3.15 -13.9 9.6 9.6 10.0 0.67", "O 139 (InGaZn) 3.24 5.20 5.16 4.70 5.39 0.39", "O 158 (Ga2Zn) 3.39 4.52 4.36 4.11 4.44 0.45", "O 109 (GaZn2) 3.54 -4.33 -4.86 -4.57 -5.01 0.74", "O 146 (Ga2Zn) 3.81 6.11 5.46 5.02 5.65 0.47", "O 76 (Ga2Zn) 3.83 4.67 4.43 4.19 4.55 0.92", "O 143 (Ga2Zn) 3.85 4.94 4.88 4.50 5.08 0.59", "O 160 (InGaZn, was InGa2) 3.88 6.13 3.16 2.90 3.36 0.77", "O 151 (InGa2) 3.92 5.10 4.82 4.35 5.07 0.51", "Ga 31 (4 O) 3.98 -31.5 -34.0 -34.0 -35.8 0.19"]}, "run_times": ["r²SCAN ground state, with core levels and field gradients, in VASP, 2 runs (168 to 169 atoms): 573 to 601 s each on 16 vCPUs (AMD EPYC).", "LAK ground state, with core levels and field gradients, in VASP (169 atoms): 1,224 s on 16 vCPUs (Intel Xeon).", "HSE06 ground state, with core levels and field gradients, in VASP (169 atoms): 4,614 s on 16 vCPUs (AMD EPYC)."]}